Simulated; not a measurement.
{"formula": "RbKGeSeS2", "space_group": "C2/m", "property": "effective masses", "method": {"name": "r²SCAN+rVV10 without spin–orbit coupling or phonons, as the bare bands' conductivity masses, averaged over each edge's carriers at 300 K", "program": "The DFT code and BoltzTraP2 26.3.1", "known_error": "In our tests against HSE06 with spin–orbit coupling, r²SCAN's mean masses were 8% off for the electrons of 12 semiconductors and 13% off for the holes of nine, which were mostly too light."}, "notes": ["A carrier's mass is the harmonic mean over directions.", "The distance to the next band is the least at one k-point, among the states within 0.1 eV of the edge.", "Coordinates of k are in the reciprocal axes of the conventional cell.", "The remaining notes are on the crystal's structure and ground state.", "The gap in r²SCAN+rVV10 is typically 20 to 30% too narrow, by our tests."], "values": {"electron_mass_mₑ": 0.99, "electron_masses_by_direction_mₑ": {"along b": 0.77, "at 15° from the normal to the ab plane": 0.81, "at 15° from a": 2.0}, "electron_density_of_states_mass_mₑ": 1.0, "effective_density_of_conduction_states_at_300_K_per_cm3": 2.6e+19, "conduction_bottom_at": "zone-boundary point k = (1, 0, −0.5)", "distance_to_the_next_conduction_band_eV": 0.8, "hole_mass_mₑ": 2.0, "hole_masses_by_direction_mₑ": {"along b": 1.3, "at 3° from the normal to the ab plane": 1.7, "at 3° from a": 6.2}, "hole_density_of_states_mass_mₑ": 2.1, "effective_density_of_valence_states_at_300_K_per_cm3": 7.7e+19, "valence_top_at": "zone-boundary point k = (1, 0, 0)", "distance_to_the_next_valence_band_eV": 0.12}, "structure": {"cell": {"a": 13.35, "b": 6.808, "c": 9.718, "beta": 126.37}, "sites": [["Rb", "4i", 0.207, 0, 0.8313], ["K", "4i", 0.4206, 0, 0.6338], ["Ge", "4i", 0.1224, 0, 0.1874], ["Se", "4i", 0.1136, 0, 0.4159], ["S", "4g", 0, 0.2473, 0], ["S", "4i", 0.3026, 0, 0.2361]], "relaxed_in": "r²SCAN+rVV10", "starting_structure": "a calculated one from the Open Quantum Materials Database"}, "ground_state": {"method": "r²SCAN+rVV10", "program": "dft", "energy_above_hull_meV_per_atom": 0, "magnetic_order": "none"}, "run_times": {"this_property": ["r²SCAN+rVV10 single point with band energies, 5 runs (12 atoms, 36 k-points): from 5 s (bands at 46 k-points) to 15 s (bands at 320 k-points) on 16 vCPUs, summing to 53 s.", "BoltzTraP2, band interpolation and Boltzmann transport (12 atoms, 5 bands, 534 irreducible k-points): 6 s on 4 vCPUs (AMD EPYC).", "Together these used 15 vCPU-minutes."]}}